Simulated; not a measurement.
{"formula": "Sc3RuGa3Sn2", "space_group": "P-62m", "property": "Mössbauer parameters", "of": {"nucleus": "99Ru"}, "method": {"name": "r²SCAN", "program": "dft", "known_error": "In our tests its isomer shifts missed 11 measured ones by 0.06 mm/s on average, of a range of 1.9."}, "notes": ["The parameters are for atoms at rest. Velocities are for the γ ray of 89.4 keV. The coupling is eQVzz, for the excited level's tabulated quadrupole moment Q of +231 mb (Stone, IAEA, INDC(NDS)-0833, 2021).", "The isomer shift is against Ru metal, from the density at the nucleus by a straight line that is fitted to the measured shifts of 11 sites. Four of those are complex ions, which we calculated in salts of our own choice. We haven't compared this nucleus's calculated couplings with measured ones.", "Spin–orbit coupling is left out, which can move the gradients at and beside Sn. In our tests it moved some heavy elements' by next to nothing, and Bi's in Bi₂Se₃ by over half."], "structure": {"cell": {"a": 6.989, "c": 4.174}, "sites": [["Sc", "3f", 0.3849, 0, 0], ["Ru", "1a", 0, 0, 0], ["Ga", "3g", 0.7752, 0, 0.5], ["Sn", "2d", "1/3", "2/3", 0.5]], "relaxed_in": "r²SCAN", "starting_structure": "a calculated one from the Alexandria database"}, "values": {"sites": {"Ru": {"isomer_shift_mm_per_s": -0.24, "quadrupole_coupling_mm_per_s": 0.12, "Vzz_1e21_V_per_m2": 1.6, "asymmetry": 0, "Vzz_axis": "along c"}}}, "ground_state": {"method": "r²SCAN", "program": "dft", "energy_above_hull_meV_per_atom": 35, "magnetic_order": "none"}, "notes_on_the_results": {"notes": ["By Löwdin's projections, Ru's d orbitals hold 7.52 electrons, and dxy + dx²−y² − (dxz + dyz)/2 − dz² is +0.17, with z along the axis of Vzz. These counts move charge from anions to cations, so they compare only between sites with like neighbours, and to about 0.03 electron. A positive imbalance makes Vzz more positive, but uneven p orbitals, which aren't counted, often outweigh it."]}, "run_times": {"this_property": ["r²SCAN single point with electric field gradients (9 atoms, 2,880 k-points): 22 s on 16 vCPUs (AMD EPYC).", "r²SCAN single point with electric field gradients (9 atoms, 1,215 k-points): 35 s on 4 vCPUs (AMD EPYC).", "r²SCAN single point (9 atoms, 588 k-points): 31 s on 4 vCPUs (AMD EPYC).", "Together these used 10 vCPU-minutes."]}}